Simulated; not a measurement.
{"material": "amorphous SnO₂ on 4H-SiC", "family": "amorphous insulators on GaN and silicon carbide", "design": {"channel": "4H-SiC", "host": "Sn", "guest": null, "share": 0.4, "nitrogen": 0}, "what": "one cell of amorphous SnO₂", "formula": "Sn37O74", "method": "Quenched from the melt with the learned potential PET-MAD, which also gave the vibrations, and relaxed with its cell in r²SCAN (our DFT code). The gap with vibrations is from one snapshot, so its difference from the gap at rest is noisy. A gap is at Γ. It passes over one filled level for every 20 anions, and up to as many empty ones that are spread over fewer than ten atoms. The optical permittivity is from r²SCAN in VASP.", "check_against_measurements": {"summary": "Barriers for holes were compared with 18 photoemission values from three groups, mostly of simple oxides on GaN. A change of insulator within one group's values was 0.63 eV off, against 1.03 eV for predicting no change, but among the metal oxides alone it was hardly better than predicting no change. Barriers for electrons failed the same check (1.6 eV off, no better than no change), and oxynitrides, the interface's own dipole and the other properties are unchecked.", "properties": {"barrier for holes": {"bar": "missed, with an error in a change of 0.63 eV, where 0.5 was allowed and predicting no change gives 1.03", "least_change_taken_as_resolved": "0.65 eV"}}, "failed": {"barrier for electrons": "an error in a change of 1.63 eV, against a bar of 0.50 and 1.60 for predicting no change"}}, "known_limit": "Against 12 measured cases on GaN and SiC, ten of this method's conduction edges were within about 0.8 eV, as often high as low. MgO's was about 3 eV too low, and that of an oxide of Al and Ti 1.5 eV too high. So a change in the barrier for electrons between insulators was no better than predicting none.", "caveats": ["By our own rule, a cell is partly crystallised if its cations' strongest Bragg peak is over half a perfect crystal's. Glassy ones have 0.15 to 0.4 of it, and some lie between.", "The hybrid's gaps of these glasses can miss those of real films by about 2 eV either way. Silica's is 9.9 eV against a measured 8.9 (Afanas'ev and Stesmans, 2000), and MgO's barriers on GaN are 2.3 eV for holes and 0.1 for electrons, against a measured 1.2 and 2.8 (Supardan and colleagues, 2019)."], "quench_ps": 14.7, "partly_crystallised": false, "density_g_cm3": 6.033, "optical_permittivity_zz": 4.092, "gap_ev": {"r2scan": 1.436, "hse06": 2.465, "dielectric_dependent_pbe0": 3.143, "dielectric_dependent_pbe0_with_vibrations": 2.946}, "cations": {"Sn": {"anions_around": 5.649, "median_bond_angstrom": 2.067}}, "largest_force_left_ev_angstrom": 0.051, "structure_from_learned_potential": {"lattice_angstrom": [[11.555, 0.0, 0.0], [0.0, 11.555, 0.0], [0.0, 0.0, 11.555]], "sites_fractional": [["O", 0.1309, 0.7236, 0.3107], ["Sn", 0.6609, 0.5075, 0.0461], ["O", 0.2899, 0.3745, 0.8626], ["O", 0.672, 0.4846, 0.6006], ["Sn", 0.9791, 0.4228, 0.3983], ["O", 0.0356, 0.16, 0.7728], ["Sn", 0.5977, 0.8465, 0.351], ["O", 0.2555, 0.2003, 0.6829], ["O", 0.6495, 0.0501, 0.5974], ["Sn", 0.619, 0.0114, 0.7558], ["O", 0.1893, 0.1231, 0.4577], ["O", 0.6435, 0.3348, 0.0518], ["O", 0.5005, 0.9797, 0.4101], ["Sn", 0.1141, 0.086, 0.632], ["O", 0.8449, 0.9613, 0.106], ["O", 0.112, 0.0219, 0.0694], ["O", 0.2636, 0.9811, 0.608], ["Sn", 0.2952, 0.7626, 0.3163], ["Sn", 0.5263, 0.7304, 0.0976], ["O", 0.4024, 0.1617, 0.4883], ["O", 0.4212, 0.1167, 0.1972], ["Sn", 0.5742, 0.1313, 0.4659], ["Sn", 0.6078, 0.2917, 0.8848], ["O", 0.1717, 0.2836, 0.0615], ["Sn", 0.08, 0.6276, 0.1769], ["O", 0.4595, 0.8025, 0.2434], ["O", 0.111, 0.4822, 0.7236], ["O", 0.9191, 0.1675, 0.9902], ["Sn", 0.9307, 0.8619, 0.766], ["Sn", 0.7631, 0.6991, 0.5386], ["O", 0.9872, 0.8477, 0.935], ["O", 0.7918, 0.5291, 0.1421], ["O", 0.0978, 0.7776, 0.5422], ["O", 0.3025, 0.3636, 0.3752], ["O", 0.272, 0.9387, 0.2863], ["Sn", 0.2234, 0.3188, 0.224], ["O", 0.6134, 0.7677, 0.5005], ["Sn", 0.7668, 0.0675, 0.2359], ["O", 0.5807, 0.8778, 0.8572], ["Sn", 0.2635, 0.8121, 0.641], ["O", 0.0911, 0.509, 0.4871], ["Sn", 0.9765, 0.8706, 0.4563], ["Sn", 0.5102, 0.4232, 0.6143], ["O", 0.0797, 0.2751, 0.5698], ["O", 0.2402, 0.6425, 0.6466], ["O", 0.7072, 0.6747, 0.7277], ["O", 0.8624, 0.8357, 0.604], ["Sn", 0.16, 0.4444, 0.9812], ["Sn", 0.283, 0.0368, 0.1318], ["O", 0.3916, 0.3542, 0.1697], ["O", 0.2478, 0.1111, 0.9213], ["O", 0.6347, 0.1666, 0.3057], ["O", 0.0425, 0.5813, 0.0049], ["Sn", 0.388, 0.8984, 0.8746], ["O", 0.0755, 0.3019, 0.3269], ["O", 0.5137, 0.4959, 0.4499], ["O", 0.6812, 0.453, 0.869], ["O", 0.6752, 0.1082, 0.0909], ["O", 0.8844, 0.5861, 0.6062], ["O", 0.52, 0.5616, 0.1388], ["O", 0.0641, 0.941, 0.7053], ["O", 0.3344, 0.6022, 0.2878], ["O", 0.8612, 0.3643, 0.7305], ["Sn", 0.0071, 0.8897, 0.1153], ["O", 0.7946, 0.9586, 0.8216], ["O", 0.5036, 0.298, 0.745], ["Sn", 0.2912, 0.5125, 0.7525], ["Sn", 0.4412, 0.4742, 0.2902], ["Sn", 0.0845, 0.1681, 0.9539], ["O", 0.4687, 0.5518, 0.7437], ["O", 0.4341, 0.735, 0.9484], ["O", 0.0163, 0.9443, 0.2938], ["O", 0.3783, 0.9299, 0.0409], ["O", 0.3367, 0.4129, 0.6107], ["O", 0.0165, 0.7026, 0.7674], ["Sn", 0.8165, 0.6551, 0.2544], ["Sn", 0.5343, 0.235, 0.1553], ["Sn", 0.3292, 0.0051, 0.4422], ["Sn", 0.3567, 0.2088, 0.8286], ["O", 0.1802, 0.482, 0.1558], ["O", 0.9929, 0.0403, 0.4975], ["O", 0.6904, 0.1461, 0.8483], ["O", 0.4269, 0.8045, 0.7204], ["O", 0.6407, 0.665, 0.9685], ["O", 0.2384, 0.589, 0.9014], ["O", 0.5922, 0.3824, 0.2693], ["O", 0.2302, 0.8319, 0.8237], ["O", 0.1947, 0.1455, 0.2391], ["O", 0.7332, 0.9527, 0.3554], ["Sn", 0.6795, 0.4184, 0.4182], ["Sn", 0.0266, 0.3303, 0.7283], ["Sn", 0.2607, 0.2802, 0.5218], ["Sn", 0.7797, 0.51, 0.7308], ["O", 0.3353, 0.8219, 0.474], ["O", 0.9614, 0.5453, 0.2793], ["O", 0.7381, 0.5813, 0.3944], ["O", 0.15, 0.7748, 0.0835], ["O", 0.8667, 0.7519, 0.3991], ["O", 0.4459, 0.0508, 0.7935], ["Sn", 0.1186, 0.723, 0.9157], ["Sn", 0.7951, 0.0596, 0.9675], ["O", 0.9364, 0.7378, 0.1609], ["O", 0.4706, 0.2262, 0.966], ["Sn", 0.048, 0.1191, 0.3383], ["O", 0.6715, 0.7571, 0.2114], ["Sn", 0.0631, 0.6175, 0.6147], ["Sn", 0.5503, 0.702, 0.8102], ["O", 0.8992, 0.1638, 0.2697], ["O", 0.0478, 0.3411, 0.8993], ["O", 0.8341, 0.3489, 0.4342], ["O", 0.5989, 0.2944, 0.5179]]}, "structure_after_r2scan": {"lattice_angstrom": [[11.574, 0.113, -0.021], [0.113, 11.785, 0.052], [-0.021, 0.052, 11.254]], "sites_fractional": [["O", 0.1328, 0.7254, 0.3191], ["Sn", 0.6603, 0.4993, 0.0456], ["O", 0.2889, 0.3728, 0.8655], ["O", 0.6696, 0.4747, 0.6009], ["Sn", 0.9871, 0.4203, 0.41], ["O", 0.0374, 0.1699, 0.7667], ["Sn", 0.5968, 0.8497, 0.3484], ["O", 0.2501, 0.1982, 0.6857], ["O", 0.6494, 0.0535, 0.5965], ["Sn", 0.6183, 0.0087, 0.7569], ["O", 0.1827, 0.1253, 0.4661], ["O", 0.6456, 0.3297, 0.0525], ["O", 0.4996, 0.9821, 0.4092], ["Sn", 0.1158, 0.0763, 0.6387], ["O", 0.8506, 0.964, 0.1074], ["O", 0.1068, 0.0232, 0.0681], ["O", 0.2614, 0.9745, 0.6085], ["Sn", 0.2953, 0.7669, 0.3064], ["Sn", 0.5325, 0.7242, 0.0968], ["O", 0.3959, 0.1591, 0.4876], ["O", 0.4176, 0.1192, 0.1943], ["Sn", 0.5676, 0.1339, 0.4656], ["Sn", 0.6108, 0.2881, 0.8821], ["O", 0.1651, 0.2851, 0.064], ["Sn", 0.0843, 0.6248, 0.1874], ["O", 0.4611, 0.8032, 0.239], ["O", 0.1121, 0.4862, 0.7262], ["O", 0.9142, 0.1718, 0.9851], ["Sn", 0.9311, 0.8581, 0.7712], ["Sn", 0.7654, 0.7011, 0.5379], ["O", 0.9889, 0.8401, 0.9418], ["O", 0.7938, 0.5302, 0.1356], ["O", 0.0965, 0.7856, 0.5515], ["O", 0.3001, 0.3639, 0.3772], ["O", 0.2708, 0.9408, 0.2808], ["Sn", 0.2229, 0.3155, 0.2261], ["O", 0.6156, 0.7717, 0.501], ["Sn", 0.7664, 0.0668, 0.2365], ["O", 0.5803, 0.8737, 0.8553], ["Sn", 0.2678, 0.8059, 0.6359], ["O", 0.0949, 0.5259, 0.4785], ["Sn", 0.974, 0.8715, 0.4563], ["Sn", 0.5069, 0.4218, 0.6117], ["O", 0.0779, 0.3049, 0.5567], ["O", 0.2428, 0.6407, 0.6446], ["O", 0.7036, 0.6689, 0.7214], ["O", 0.8619, 0.8358, 0.6071], ["Sn", 0.1585, 0.4453, 0.9831], ["Sn", 0.2809, 0.0429, 0.123], ["O", 0.3907, 0.353, 0.1679], ["O", 0.2476, 0.1182, 0.9302], ["O", 0.6324, 0.1659, 0.3041], ["O", 0.0482, 0.5845, 0.0099], ["Sn", 0.3912, 0.8952, 0.8706], ["O", 0.0702, 0.3005, 0.3203], ["O", 0.5094, 0.5003, 0.4479], ["O", 0.6789, 0.4474, 0.8659], ["O", 0.6742, 0.104, 0.0874], ["O", 0.8859, 0.5869, 0.6077], ["O", 0.5203, 0.5588, 0.1358], ["O", 0.0602, 0.9502, 0.7323], ["O", 0.3361, 0.6085, 0.2769], ["O", 0.863, 0.3658, 0.7281], ["Sn", 0.0113, 0.8869, 0.1188], ["O", 0.7932, 0.9549, 0.8246], ["O", 0.5012, 0.2966, 0.744], ["Sn", 0.2921, 0.5109, 0.7534], ["Sn", 0.4373, 0.4753, 0.2859], ["Sn", 0.0801, 0.173, 0.9552], ["O", 0.4673, 0.5494, 0.7429], ["O", 0.4348, 0.7345, 0.9483], ["O", 0.0184, 0.9465, 0.2962], ["O", 0.3755, 0.9319, 0.0376], ["O", 0.3346, 0.4084, 0.6126], ["O", 0.0198, 0.7029, 0.7705], ["Sn", 0.82, 0.6514, 0.2522], ["Sn", 0.5316, 0.2342, 0.1552], ["Sn", 0.3274, 0.0048, 0.4389], ["Sn", 0.3573, 0.2094, 0.8313], ["O", 0.1838, 0.4792, 0.1611], ["O", 0.9932, 0.0368, 0.5036], ["O", 0.6908, 0.1441, 0.8425], ["O", 0.431, 0.8018, 0.7127], ["O", 0.6415, 0.6558, 0.9632], ["O", 0.2434, 0.5859, 0.9059], ["O", 0.5916, 0.3839, 0.2673], ["O", 0.2352, 0.8262, 0.8218], ["O", 0.1948, 0.1444, 0.2424], ["O", 0.7338, 0.9485, 0.3528], ["Sn", 0.6799, 0.4216, 0.4172], ["Sn", 0.0289, 0.3375, 0.7251], ["Sn", 0.2577, 0.279, 0.524], ["Sn", 0.7786, 0.5076, 0.7282], ["O", 0.3368, 0.8226, 0.4685], ["O", 0.9621, 0.5403, 0.281], ["O", 0.7354, 0.5843, 0.3946], ["O", 0.1579, 0.7732, 0.091], ["O", 0.8703, 0.7503, 0.3995], ["O", 0.4447, 0.05, 0.7929], ["Sn", 0.1257, 0.7215, 0.92], ["Sn", 0.7976, 0.0598, 0.9661], ["O", 0.9412, 0.7372, 0.1652], ["O", 0.4747, 0.2236, 0.9667], ["Sn", 0.0463, 0.1205, 0.3398], ["O", 0.6738, 0.7559, 0.2081], ["Sn", 0.0652, 0.6219, 0.6149], ["Sn", 0.5486, 0.6975, 0.8061], ["O", 0.8939, 0.1621, 0.2773], ["O", 0.0444, 0.3462, 0.9006], ["O", 0.8364, 0.3569, 0.4375], ["O", 0.5908, 0.2954, 0.5111]]}, "run_times": ["r²SCAN and HSE06 on the channel's crystal in our DFT code (8 atoms): 8 s on 16 vCPUs (Intel Xeon).", "melt, quench and vibrations of the glass with PET-MAD, 6 runs (111 atoms): 838 to 2,584 s each on 4 vCPUs (AMD EPYC, Intel Xeon).", "r²SCAN relaxation of the glass in our DFT code, 6 runs (111 atoms): 96 to 337 s each on 16 vCPUs (AMD EPYC).", "levels of the glass in our DFT code, once with HSE06 and twice with dielectric-dependent PBE0, 6 runs (111 atoms): 281 to 1,157 s each on 16 vCPUs (AMD EPYC, Intel Xeon).", "melt and quench of the insulator on the channel with PET-MAD, 10 runs (282 atoms): 877 to 2,039 s each on 16 vCPUs (AMD EPYC, Intel Xeon).", "r²SCAN relaxation of the stack in our DFT code, 10 runs (378 atoms): 220 to 1,164 s each on 16 vCPUs (AMD EPYC, Intel Xeon)."]}